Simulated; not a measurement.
{"formula": "SrCaMg2F8", "space_group": "I-4", "property": "point defect", "of": {"defect": "V on Mg's site", "site_is_one_of": [["Mg", "2b", 0, 0, 0.5], ["Mg", "2d", 0, 0.5, 0.75]]}, "method": {"name": "r²SCAN supercell at one k-point, searched from several starting structures in PBEsol, corrected for its size, and set against HSE06's band edges", "program": "VASP 6.6.1, with our DFT code for the band edges and the permittivity, and pydefect 0.10.1 for the correction", "known_error": "Twenty-nine levels of Ti to Cu, nearly all in tetrahedral semiconductors, were 0.2 eV from measured ones on average, but both in gaps of over 3.5 eV were 0.8 too high; formation energies were 0.5 eV off for Schottky and Frenkel pairs, nearly all in halides, and a like calculation of neutral oxygen vacancies was 0.8 eV off."}, "notes": ["Charges from +4 to −3 were calculated, in a supercell of 60 atoms whose images lie 10.1 Å apart. There, at one mean-value k-point, away from Γ, VASP relaxed 36 defect structures with PBEsol, and then, with r²SCAN, the best at each charge that the defect held. A relaxation stops, often at its first step in the second functional, once it is predicted to gain under 4 meV more in the first or 8 meV in the second, and that gain is counted. One that runs out of steps may have up to 50 meV left. The size correction (after Kumagai and Oba) uses a static permittivity of 10.6 to 13.9 by axis.", "Only the nearest neighbours are listed, so longer bonds may be left out.", "The remaining notes are on the crystal's structure and ground state.", "The gap of a halide in r²SCAN is typically 25 to 35% too narrow, by our tests."], "caution": "Some of these results are doubtful; see the notes after them.", "structure": {"cell": {"a": 5.33, "c": 11.206}, "sites": [["Sr", "2a", 0, 0, 0], ["Ca", "2c", 0, 0.5, 0.25], ["Mg", "2b", 0, 0, 0.5], ["Mg", "2d", 0, 0.5, 0.75], ["F", "8g", 0.165, 0.252, 0.4089], ["F", "8g", 0.1827, 0.749, 0.8346]], "relaxed_in": "r²SCAN", "starting_structure": "a calculated one from the Alexandria database"}, "values": {"stable_charges": null, "transition_levels": null}, "ground_state": {"method": "r²SCAN", "program": "our DFT code", "energy_above_hull_meV_per_atom": 67, "magnetic_order": "none"}, "notes_on_the_results": {"notes": ["The band edges are HSE06's, by our DFT code, 9.2 eV apart. Aligned by the mean electrostatic potential, HSE06's valence-band top lies 1.07 eV below r²SCAN's, and its conduction-band bottom 0.33 eV above r²SCAN's, whose gap is 7.75 eV with the supercell's settings. Unless it is said below, a deep level stays put while those edges move, so its depth changes by that edge's shift.", "The defect's levels aren't settled, since at a charge of +4, 0, −1, −2 and −3 the whole cell rearranged. Started from the same rearrangement, the perfect supercell gains nothing that matters in PBEsol, so the rearrangement is the defect's own, and reaches too far for this cell.", "The study goes on without counting those runs of the defect, so none of the numbers below is settled. That leaves no calculated state at a charge of +4, 0, −2 and −3, though one there may be stable. It may lie far lower, so any formation energy below may be far too high, and any charge beyond those that were calculated is a guess. As the Fermi level rises through the gap, the defect's charge goes from +3 to +2, then +1, then −1. (+3/+2) lies 1.51 eV above the valence-band top and 7.64 eV below the conduction-band bottom. (+2/+1) lies 3.32 eV above the valence-band top and 5.83 eV below the conduction-band bottom. (+1/−1) isn't settled: at a charge of 0, a state that holds its electron may be missing. Whatever that state's energy, the charges +1 and −1 cross 8.35 eV above the valence-band top and 0.80 eV below the conduction-band bottom, so the donor level is at least that deep. The charge of −1 may not be stable at all, since the state at a charge of 0 may lie lower.", "At a charge of +3, it has 6 F at 1.77 to 1.86 Å, where Mg had 4 F at 1.90 Å, and lies 0.7 Å off the site, and 3 F atoms have moved 0.6 to 0.8 Å towards the defect's site. At a charge of +2, with one unpaired electron and 91% of the atoms' spin on one V, it has 6 F at 1.80 to 2.01 Å, where Mg had 4 F at 1.90 Å, and lies 0.6 Å off the site. At a charge of +1, with two unpaired electrons and 98% of the atoms' spin on one V, it has 6 F at 1.90 to 2.13 Å, where Mg had 4 F at 1.90 Å, and lies 0.6 Å off the site. At a charge of −1, it has 5 F at 2.05 to 2.43 Å, where Mg had 4 F at 1.90 Å, and lies 0.5 Å off the site, and 2 F atoms have moved 0.8 to 1.0 Å off their sites.", "Formation energy, not settled: −1.17 eV with the Fermi level in mid-gap (−10.57 eV at the valence-band top and 1.81 eV at the conduction-band bottom), under the conditions of growth that favour the defect most, with chemical potentials, counted from the elements at 0 K, of −0.57 eV for V and −2.97 eV for Mg, in equilibrium with solid MgF₂ from the Materials Project and solid MgV₂F₆ (structure by analogy). Where the energy is below zero, the defect would form until it had moved the Fermi level. These energies put the crystal 67 meV per atom above its competing phases of other formulas, so it is taken as level with them, which narrows the chemical potentials' range or fixes them.", "At a charge of +2 the defect can capture an electron from the conduction-band bottom, which frees 5.83 eV. Its luminescence isn't settled, since its levels aren't, so these numbers are only for information. The atoms then move, by 17.6 amu^½ Å in mass-weighted distance, and give 1.83 eV to phonons, so the emission peaks at 4.01 eV. Of that relaxation, 0.91 eV is the correction for the cell's size, mostly for the ions' polarisation beyond it. The motion and its forces are only those within the cell. By the forces that set off that motion, the phonons' mean energy is 67 meV, and so the Huang–Rhys factor is 27. That makes the band 0.82 eV wide at half its height in the cold, and 0.89 eV at 300 K. The two states' parabolas cross 2.2 eV up, which is the classical barrier to capture without light. Any error in HSE06's gap passes into these energies.", "At a charge of +4, +3, +1, 0, −1, −2 and −3 at least one starting structure didn't settle, or rearranged the whole cell, and is left out. It didn't settle on every site, so a lower one may have been missed. Where V has a partly filled d or f shell, its levels are less sure, since r²SCAN misplaces such a shell.", "These further numbers aren't settled. States at a charge of 0, −1, −2 and −3 aren't counted, since the whole cell rearranged. If they are counted, then by r²SCAN's own states, at +3, +2, +1, 0, −1, −2 and −3, (+1/0) lies 3.31 eV below the conduction-band bottom, (0/−1) lies 0.53 eV below the conduction-band bottom, the uncounted state at a charge of −2 misses being stable by 0.82 eV and the uncounted state at a charge of −3 misses being stable by 1.10 eV."]}, "run_times": {"this_property": ["Our DFT code, r²SCAN single point (12 atoms, 75 k-points): 9 s on 4 vCPUs (Intel Xeon).", "Our DFT code, HSE06 single point with band energies (12 atoms, 32 k-points, bands at 1 k-point): 19 s on 16 vCPUs (AMD EPYC).", "Our DFT code, r²SCAN single point with band energies (12 atoms, 128 k-points, bands at 4 k-points): 15 s on 4 vCPUs (Intel Xeon).", "Our DFT code, r²SCAN DFPT Γ-point phonons, permittivity and Born charges with their ground state (12 atoms, 75 k-points, further k-points of its own for the field's response): 37 s on 16 vCPUs (Intel Xeon).", "pydefect, finite-size charge corrections, 38 runs: 1 to 5 s each on 4 vCPUs (AMD EPYC), summing to 1.7 min.", "Its runs, timed or not, include those on the perfect crystal, and any on an element, but not those behind its hull of competing phases."]}}